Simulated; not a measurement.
{"formula": "KPtSn3", "space_group": "I4mm", "property": "plasma frequency and Fermi velocity", "method": {"name": "r²SCAN", "program": "The DFT code and BoltzTraP2 26.3.1", "known_error": "In our tests on 28 metals, its plasma frequencies missed the measured ones by 13% in the median and were mostly too high, most of all in the magnets Fe and FeSn, at 1.7 and 2.6 times the measured."}, "notes": ["BoltzTraP2 interpolated the bands from 2397 irreducible k-points. The sums over the Fermi surface are at 300 K, without spin–orbit coupling. The plasma frequency is Drude's, unscreened. All electrons are taken to have one mean free path λ, which isn't calculated. Correlations that make electrons heavier are left out."], "values": {"plasma_frequency_eV": 4.14, "rms_fermi_velocity_1e5_m_per_s": 6.4, "resistivity_times_mean_free_path_1e-16_ohm_m2": 20.2, "lowest_plasma_frequency_eV": 3.99, "highest_plasma_frequency_eV": 4.21, "resistivity_times_mean_free_path_along_best_axis_1e-16_ohm_m2": 19.9, "resistivity_times_mean_free_path_along_worst_axis_1e-16_ohm_m2": 20.9}, "structure": {"cell": {"a": 4.882, "c": 11.265}, "sites": [["K", "2a", 0, 0, 0], ["Pt", "2a", 0, 0, 0.3548], ["Sn", "2a", 0, 0, 0.5877], ["Sn", "4b", 0, 0.5, 0.2542]], "relaxed_in": "r²SCAN", "starting_structure": "a calculated one from the Alexandria database"}, "ground_state": {"method": "r²SCAN", "program": "dft", "energy_above_hull_meV_per_atom": 17, "magnetic_order": "none"}, "notes_on_the_results": {"notes": ["The plasma frequency is 4.21 eV in the ab plane and 3.99 along c, with a root mean square of 4.14. On their own k-mesh, these sums have 0.43 states per eV and atom at the Fermi level.", "The resistivity times λ is 19.9 × 10⁻¹⁶ Ω m² in the ab plane and 20.9 along c, with a harmonic mean of 20.2."]}, "run_times": {"this_property": ["r²SCAN single point with band energies, 2 runs (5 atoms, 400 k-points): 18 s (bands at 60 k-points) and 34 s (bands at 153 k-points) on 4 vCPUs (Intel Xeon).", "r²SCAN single point with band energies, 7 runs (5 atoms, 400 k-points): from 12 s (bands at 351 k-points) to 40 s (bands at 2,397 k-points) on 16 vCPUs (Intel Xeon), summing to 2.4 min.", "BoltzTraP2, band interpolation and Boltzmann transport, 5 runs (5 atoms, 4 bands): from 8 s (153 irreducible k-points) to 57 s (2,397 irreducible k-points) on 4 vCPUs (AMD EPYC), summing to 1.7 min.", "Together these used 48 vCPU-minutes."]}}